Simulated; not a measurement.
{"title": "Ligand swap with a co-reactant, on α-cristobalite SiO₂(101) with 4.9 single silanols per nm²: first WCl₅ binds at O–H and loses Cl as HCl; and in this step AlEt₃ monomer swaps Et for the grafted group's Cl", "sort": "ligand swap with a co-reactant", "process": "Steps of this sort occur in a co-reactant's half-cycle of atomic layer deposition. These molecules and this surface are one of many combinations that were calculated for comparison, and need not be a working process.", "equation": "O–WCl₄* + AlEt₃ → O–WEtCl₃* + AlEt₂Cl", "notation": "A star marks what is bound to the surface. The atoms before a grafted atom count the surface's hydrogens that its ligands have taken, and it may be bonded to more. Et is ethyl. AlEt₃ arrives as a monomer. Such compounds can form dimers or chains, and the energies leave out what it takes to part those.", "surface": "α-cristobalite SiO₂(101) with 4.9 single silanols per nm², carrying the product of O–H* + WCl₅ → O–WCl₄* + HCl. Its W atom is bonded to one O and one OH of the face's own", "molecules": ["WCl₅, tungsten pentachloride", "AlEt₃, triethylaluminium"], "series": [{"series": "on α-cristobalite SiO₂(101) with 4.9 single silanols per nm²: first MCl₅ binds at O–H and loses Cl as HCl; and in this step AlEt₃ monomer swaps Et for the grafted group's Cl", "what_changes": "the central atom M", "here": "W"}, {"series": "on α-cristobalite SiO₂(101) with 4.9 single silanols per nm²: first WCl₅ binds at O–H and loses Cl as HCl; and in this step a molecule swaps Et for the grafted group's Cl", "what_changes": "the molecule", "here": "AlEt₃ monomer"}], "method": {"slab": "The slab was cut from the bulk crystal, with two sheets of tetrahedra. Its lowest layers are held at the bulk's places, and their cut bonds are capped with H. Its top was annealed with the learned potential PET-MAD-S 1.6, and r²SCAN+rVV10 then chose among several forms. The cell has r²SCAN+rVV10's own lattice constants. For this record DFT relaxed all but the 40 held atoms of the slab's 116 (WSi₃₂H₁₅O₆₄Cl₄), in a periodic cell of 12.86 by 12.86 Å at 99° (1.63 nm²) that is 27.5 Å high.", "dft": "Plane-wave PAW DFT in our DFT code, with a cutoff of 540 eV (around which the plane waves fade out), the Γ point alone, Gaussian smearing of 0.01 eV and a dipole correction. Each gas is one molecule in a box, at the same cutoff. Structures were converged on r²SCAN+rVV10's own forces, to 0.03 eV/Å unless a doubt says otherwise, by our optimiser, in which a learned potential only chooses the next point. Each energy is then a single point with a search for lower electronic states, magnetic ones included. The values in HSE06-D3(BJ), rev-vdW-DF2 and RPBE are such single points on r²SCAN+rVV10's structures, and not those methods' own minima or saddles. RPBE has no dispersion term, so can put a state that dispersion binds, as it does a large adsorbed molecule, far too high.", "search": "Paths were searched with the potential PET-MAD (PET-MAD-S 1.6, learned from r²SCAN without spin), with D3(BJ) added. From 4 choices of reacting atoms it relaxed 288 poses with the bonds half made, tried to climb from 54 of them to saddles, and drove the bonds from 20 other starts, and found 17 paths, repeats included. A second learned potential made 188 further searches for saddles and relaxed 200 poses of the adsorbed gas. 4 of the lowest paths were then tried in DFT. The record gives one that runs downhill from the gas if there is one, and otherwise the lowest, preferring those without side reactions. Each saddle has a negative curvature in DFT, and was followed down on both sides. A lower path, or another reaction altogether, may exist. Any barrier between the gas and the path's start wasn't searched for in DFT.", "clusters": "A value “on a cluster” is the slab's in HSE06-D3(BJ), plus the named method's less HSE06-D3(BJ)'s on C6H24AlCl4O3Si2W, which is cut from each structure around the reacting atoms, with H on its 7 cut bonds. A gas is its own cluster. Those runs are our DFT code's, all-electron and scalar-relativistic, with the functionals in x2c-TZVPPall with added diffuse functions, and with no counterpoise correction. Whatever the cluster leaves out, such as most of a molecule's binding by dispersion, stays the hybrid's. As a test of the cut, the change from r²SCAN+rVV10 to HSE06-D3(BJ) in the reaction energy differs by 0.04 eV between cluster and slab, or 5% of that value.", "zero_point_terms": "They are harmonic, from the vibrations of 14 atoms at and around the reacting bonds, with all the others held. Each is for r²SCAN+rVV10's own states, and needn't suit a method whose value is between others. None is given for a value whose free molecule isn't wholly among those atoms.", "warnings": "The optimiser's points go through the program's interface for dynamics, which can warn of a trajectory's energy whenever the search jumps to an unrelated structure. A real change of electronic state at a given structure shows against its single point, and is then listed as a doubt."}, "known_errors": ["This sort of step hasn't been checked against measurements. Where 17 of our saddles' energies from the gas were set against experiments, mostly for small molecules on silicon and metals, r²SCAN+rVV10 was off by 0.38 eV on average (70% of their mean size), and too low in 16. On the same structures the error was 0.30 eV (55%) in rev-vdW-DF2, 0.28 eV (51%) in RPBE.", "In 97 random steps of this kind, searched with one potential, a second search with twice the tries found a path more than 0.1 eV lower, or one with no barrier, in 16, where barriers averaged 0.9 eV. Three slower ones hadn't ended, and neither search can find a mechanism that wasn't among its routes.", "On our structures, mostly of non-metals, VASP's single points repeated 133 of r²SCAN+rVV10's barriers to 0.008 eV on average (1% of their mean size), and 159 reaction energies to 0.012 eV (1%). A finer k-mesh moved such values by under 0.01 eV on average (under 1%), and by 0.17 eV at most.", "Energies are electronic ones, extrapolated to no smearing, with no zero-point, thermal or entropy terms and no spin–orbit coupling. They hold for this slab and coverage, and the slab's size wasn't varied for this case."], "doubts": ["Some of these results are doubtful; see the notes after them."], "reacting_bonds": {"site_and_mechanism": "through a ring of four atoms", "bonds_to_form": ["W112–C119", "Al117–Cl114"], "bonds_to_break": ["C119–Al117"], "bonds_free_to_break_or_stay": ["W112–Cl114"]}, "outcome": "One saddle was found on the path. The path's largest rise is from the path's end to the products apart.", "values": [{"quantity": "barrier", "definition": "The energy of the saddle less that of the adsorbed complex. The path itself starts 0.11 eV above the latter, and no barrier between those two was calculated. In RPBE, another of the path's saddles or minima gives a larger value, which is the one given.", "eV": {"r²SCAN+rVV10": 0.17, "HSE06-D3(BJ)": 0.14, "rev-vdW-DF2": 0.16, "RPBE": 0.17, "ωB97M-V on a cluster": null}, "agreement": "The slab's 3 methods with dispersion span 0.03 eV, or 18% of r²SCAN+rVV10's value.", "zero_point_term_to_add_eV": {"r²SCAN+rVV10": -0.01}}, {"quantity": "saddle's energy from the gas", "definition": "The energy of the saddle less that of the reactants apart. It's negative where the saddle lies below the gas's level.", "eV": {"r²SCAN+rVV10": -1.15, "HSE06-D3(BJ)": -1.22, "rev-vdW-DF2": -0.98, "RPBE": 0.08, "ωB97M-V on a cluster": null}, "agreement": "The slab's 3 methods with dispersion agree on the sign, and span 0.24 eV, or 21% of r²SCAN+rVV10's value. RPBE, without dispersion, has the opposite sign to r²SCAN+rVV10."}, {"quantity": "reverse barrier", "definition": "The energy of the saddle less that of the path's end.", "eV": {"r²SCAN+rVV10": 0.94, "HSE06-D3(BJ)": 1.01, "rev-vdW-DF2": 0.81, "RPBE": 0.75, "ωB97M-V on a cluster": null}, "agreement": "The slab's 3 methods with dispersion span 0.20 eV, or 21% of r²SCAN+rVV10's value.", "zero_point_term_to_add_eV": {"r²SCAN+rVV10": 0.0}}, {"quantity": "largest rise", "definition": "Each method's own largest rise from one state to a later one, between the reactants and the products, among the states that it calculated. In r²SCAN+rVV10 it's from the path's end to the products apart.", "eV": {"r²SCAN+rVV10": 1.3, "HSE06-D3(BJ)": 1.26, "rev-vdW-DF2": 1.04, "RPBE": 0.17, "ωB97M-V on a cluster": 1.33}, "agreement": "The slab's 3 methods with dispersion span 0.26 eV, or 20% of r²SCAN+rVV10's value."}, {"quantity": "adsorption energy", "definition": "The energy of the adsorbed complex less that of the reactants apart. It's negative where the gas binds, before it reacts. Only places near the reacting sites were searched.", "eV": {"r²SCAN+rVV10": -1.32, "HSE06-D3(BJ)": -1.35, "rev-vdW-DF2": -1.14, "RPBE": 0.1, "ωB97M-V on a cluster": -1.36}, "agreement": "The slab's 3 methods with dispersion agree on the sign, and span 0.21 eV, or 16% of r²SCAN+rVV10's value. RPBE, without dispersion, has the opposite sign to r²SCAN+rVV10."}, {"quantity": "reaction energy", "definition": "The energy of the products apart less that of the reactants apart. It's negative where the step releases energy. The surface after was relaxed from this path's end, and may not be in its lowest form.", "eV": {"r²SCAN+rVV10": -0.8, "HSE06-D3(BJ)": -0.96, "rev-vdW-DF2": -0.75, "RPBE": -1.08, "ωB97M-V on a cluster": -0.91}, "agreement": "The slab's 3 methods with dispersion agree on the sign, and span 0.21 eV, or 26% of r²SCAN+rVV10's value. RPBE, without dispersion, has the same sign as r²SCAN+rVV10."}, {"quantity": "reaction energy to the lowest product found", "definition": "The same equation's energy, to the lowest product of a separate search over sites and conformers, which a learned potential proposed and DFT relaxed. No path to that product was calculated. This case's series take this value. Its route or site, before it relaxed: through a ring of four atoms. In it W112 is bonded to O98, C119, Cl116, Cl114 and Cl115; C119 is bonded to H123, H124, C118 and W112. It's the lower of the two in r²SCAN+rVV10, but in RPBE the product of the plain reaction energy lies lower.", "eV": {"r²SCAN+rVV10": -0.91, "HSE06-D3(BJ)": -0.94, "rev-vdW-DF2": -0.82, "RPBE": -0.82}, "agreement": "The slab's 3 methods with dispersion agree on the sign, and span 0.12 eV, or 13% of r²SCAN+rVV10's value. RPBE, without dispersion, has the same sign as r²SCAN+rVV10."}, {"quantity": "reaction energy before anything leaves", "definition": "The energy of the path's end less that of the reactants apart.", "eV": {"r²SCAN+rVV10": -2.09, "HSE06-D3(BJ)": -2.22, "rev-vdW-DF2": -1.79, "RPBE": -0.67, "ωB97M-V on a cluster": -2.24}, "agreement": "The slab's 3 methods with dispersion agree on the sign, and span 0.43 eV, or 21% of r²SCAN+rVV10's value. RPBE, without dispersion, has the same sign as r²SCAN+rVV10."}, {"quantity": "desorption energy of what leaves", "definition": "The energy of the products apart less that of the path's end. It includes the surface's relaxation afterwards, and no barrier to it was searched for.", "eV": {"r²SCAN+rVV10": 1.3, "HSE06-D3(BJ)": 1.26, "rev-vdW-DF2": 1.04, "RPBE": -0.41, "ωB97M-V on a cluster": 1.33}, "agreement": "The slab's 3 methods with dispersion agree on the sign, and span 0.26 eV, or 20% of r²SCAN+rVV10's value. RPBE, without dispersion, has the opposite sign to r²SCAN+rVV10."}], "rate_constants": {"about": "log₁₀ of rates in s⁻¹ over one saddle at one site, by harmonic transition-state theory. Each takes its method's energies, and r²SCAN+rVV10's quantum vibrations of the atoms that the zero-point terms cover, with those under 50 cm⁻¹ raised to that. The spread is that of the methods with dispersion. It isn't the whole error, since tunnelling, other paths, anharmonic motion and the other atoms' entropy are left out. None is given where a barrier is too low for the theory, or from a molecule that the method binds by under 3kT. They haven't been checked against measurements, and aren't rates of growth or etching.", "tables": [{"of": "From the adsorbed complex over the saddle. The molecule can desorb instead, so this doesn't rank gases by how readily they react. In RPBE another saddle or minimum gives a larger rise, so there the step is probably slower. The products lie above this saddle, so the whole step can be far slower.", "rates": [{"celsius": 100, "log10_per_second": {"r²SCAN+rVV10": 9.9, "HSE06-D3(BJ)": 10.3, "rev-vdW-DF2": 10.0, "RPBE": null}, "spread_in_decades": 0.4}, {"celsius": 200, "log10_per_second": {"r²SCAN+rVV10": 10.4, "HSE06-D3(BJ)": 10.7, "rev-vdW-DF2": 10.4, "RPBE": null}, "spread_in_decades": 0.3}, {"celsius": 300, "log10_per_second": {"r²SCAN+rVV10": 10.7, "HSE06-D3(BJ)": 10.9, "rev-vdW-DF2": 10.7, "RPBE": null}, "spread_in_decades": 0.2}, {"celsius": 400, "log10_per_second": {"r²SCAN+rVV10": 10.9, "HSE06-D3(BJ)": 11.1, "rev-vdW-DF2": 10.9, "RPBE": null}, "spread_in_decades": 0.2}]}, {"of": "Backwards from the path's end over the saddle. The molecule can desorb instead, so this doesn't rank gases by how readily they react.", "rates": [{"celsius": 100, "log10_per_second": {"r²SCAN+rVV10": -0.5, "HSE06-D3(BJ)": -1.5, "rev-vdW-DF2": 1.2, "RPBE": null}, "spread_in_decades": 2.7}, {"celsius": 200, "log10_per_second": {"r²SCAN+rVV10": 2.2, "HSE06-D3(BJ)": 1.4, "rev-vdW-DF2": 3.5, "RPBE": null}, "spread_in_decades": 2.1}, {"celsius": 300, "log10_per_second": {"r²SCAN+rVV10": 3.9, "HSE06-D3(BJ)": 3.3, "rev-vdW-DF2": 5.0, "RPBE": null}, "spread_in_decades": 1.7}, {"celsius": 400, "log10_per_second": {"r²SCAN+rVV10": 5.1, "HSE06-D3(BJ)": 4.6, "rev-vdW-DF2": 6.1, "RPBE": null}, "spread_in_decades": 1.5}]}]}, "notes": ["HSE06-D3(BJ)'s values, and those on a cluster that build on them, are less sure, since the program warned of the saddle (dispersion reference change).", "ωB97M-V on a cluster gave no energy for the saddle. The program warned that its cluster's electronic state or energy is doubtful."], "states": {"about": "All of these are r²SCAN+rVV10's, unless a key names another method. An atom's number is its place in the cell, and a bonded neighbour is any atom within about 1.3 times the sum of the covalent radii, which at a saddle can be a mere contact. Energies count from the surface before the step, with any arriving gas far away. An imaginary wavenumber is from DFT's curvature along a direction that the optimiser's model gave, so its size is a lower limit. Stiff vibrations are the harmonic ones above 1300 cm⁻¹, of the atoms around the reacting bonds alone. Atoms' moments are Hirshfeld's. A slab's gap and edges are those of the whole thin slab at its k-points, surface states and underside included, so they aren't the material's own. Where a molecule has no bound empty level, its LUMO is a state of its box. The dipole is the whole cell's, and is positive where its positive end is on top.", "in_order": [{"state": "the surface before the step", "is": "a minimum", "lengths_Å": {"W112–Cl114": 2.33}, "bonded_neighbours_Å": {"W112": "O98 1.86, O104 2.32, Cl113 2.25, Cl116 2.28, Cl114 2.33, Cl115 2.36", "Cl114": "W112 2.33"}, "bader_charges_e": {"W112": 2.48, "Cl114": -0.52}, "moments_muB": {"cell": 1.0, "W112": 0.74}, "gap_eV": {"r²SCAN+rVV10": 0.96, "HSE06-D3(BJ)": 2.03}, "band_edges_from_the_vacuum_eV": {"r²SCAN+rVV10": {"highest_filled": -5.93, "lowest_empty": -4.97}, "HSE06-D3(BJ)": {"highest_filled": -6.7, "lowest_empty": -4.67}}, "dipole_e_Å": -0.51}, {"state": "the arriving gas", "is": "a molecule of AlC₆H₁₅", "lengths_Å": {"C119–Al117": 1.96}, "stiff_vibrations_per_cm": [1431, 2985, 3006], "bonded_neighbours_Å": {"Al117": "C126 1.96, C133 1.96, C119 1.96", "C119": "H124 1.10, H123 1.10, C118 1.53, Al117 1.96"}, "bader_charges_e": {"Al117": 2.32, "C119": -0.7}, "homo_lumo_gap_eV": {"r²SCAN+rVV10": 5.07, "HSE06-D3(BJ)": 5.74}}, {"state": "the adsorbed complex", "is": "a minimum off the path, the lowest that was found with the gas whole, which may lie at another site", "energy_eV": -1.32, "lengths_Å": {"C119–Al117": 1.97, "Al117–O107": 2.02, "Al117–H111": 2.5}, "stiff_vibrations_per_cm": [1443, 2990, 3026], "bonded_neighbours_Å": {"O107": "H111 0.98, Si84 1.66, Al117 2.02", "H111": "O107 0.98", "Al117": "C119 1.97, C133 1.99, C126 2.00, O107 2.02", "C119": "H123 1.10, H124 1.10, C118 1.54, Al117 1.97"}, "bader_charges_e": {"O107": -1.52, "H111": 0.65, "Al117": 2.39, "C119": -0.67, "sum over the atoms from the gas": 0.06}, "moments_muB": {"cell": 1.0, "W112": 0.74}, "gap_eV": {"r²SCAN+rVV10": 0.74, "HSE06-D3(BJ)": 1.64}, "dipole_e_Å": -0.66, "other_bonds_since_the_reactants": "O107–Al117 formed"}, {"state": "the path's start", "is": "a minimum", "energy_eV": -1.21, "lengths_Å": {"W112–C119": 2.32, "Al117–Cl114": 2.24, "C119–Al117": 2.21, "W112–Cl114": 2.54}, "stiff_vibrations_per_cm": [1410, 2818, 3085], "bonded_neighbours_Å": {"W112": "O98 1.83, H124 2.11, Cl113 2.31, Cl115 2.32, Cl116 2.32, Cl114 2.54, C119 2.32", "Cl114": "Al117 2.24, W112 2.54", "Al117": "C126 1.96, C133 1.96, C119 2.21, Cl114 2.24", "C119": "H123 1.09, H124 1.12, C118 1.54, Al117 2.21, W112 2.32"}, "bader_charges_e": {"W112": 2.37, "Cl114": -0.72, "Al117": 2.37, "C119": -0.63, "sum over the atoms from the gas": 0.39}, "moments_muB": {"cell": 1.0, "W112": 0.76}, "gap_eV": {"r²SCAN+rVV10": 1.1, "HSE06-D3(BJ)": 2.15}, "dipole_e_Å": 0.33, "other_bonds_since_the_reactants": "W112–H124 formed, and O104–W112 parted"}, {"state": "the saddle", "is": "a saddle", "energy_eV": -1.15, "lengths_Å": {"W112–C119": 2.2, "Al117–Cl114": 2.2, "C119–Al117": 2.6, "W112–Cl114": 2.62}, "angles_deg": {"Al117–C119–W112": 91, "Cl114–W112–C119": 83, "C119–Al117–Cl114": 83, "W112–Cl114–Al117": 91}, "imaginary_wavenumber_per_cm": 56, "stiff_vibrations_per_cm": [1397, 2809, 3095], "bonded_neighbours_Å": {"W112": "O98 1.84, C119 2.20, Cl115 2.31, Cl113 2.32, Cl116 2.33, Cl114 2.62", "Cl114": "Al117 2.20, W112 2.62", "Al117": "C133 1.95, C126 1.95, Cl114 2.20", "C119": "H123 1.09, H124 1.12, C118 1.53, W112 2.20"}, "bader_charges_e": {"W112": 2.36, "Cl114": -0.75, "Al117": 2.35, "C119": -0.49}, "moments_muB": {"cell": 1.0, "W112": 0.77}, "gap_eV": {"r²SCAN+rVV10": 1.09, "HSE06-D3(BJ)": 2.16}, "dipole_e_Å": 0.39, "other_bonds_since_the_reactants": "O104–W112 parted"}, {"state": "the path's end", "is": "a minimum", "energy_eV": -2.09, "lengths_Å": {"W112–C119": 2.13, "Al117–Cl114": 2.26, "C119–Al117": 4.05, "W112–Cl114": 2.81}, "stiff_vibrations_per_cm": [1397, 2863, 3097], "bonded_neighbours_Å": {"W112": "O98 1.86, C119 2.13, Cl115 2.29, Cl116 2.33, Cl113 2.34, Cl114 2.81", "Cl114": "Al117 2.26, W112 2.81", "Al117": "C133 1.95, C126 1.96, O107 1.96, Cl114 2.26", "C119": "H123 1.09, H124 1.11, C118 1.51, W112 2.13"}, "bader_charges_e": {"W112": 2.34, "Cl114": -0.78, "Al117": 2.4, "C119": -0.34}, "moments_muB": {"cell": 1.0, "W112": 0.78}, "gap_eV": {"r²SCAN+rVV10": 1.1, "HSE06-D3(BJ)": 2.18}, "dipole_e_Å": 0.05, "other_bonds_since_the_reactants": "O107–Al117 formed, and O104–W112 parted"}, {"state": "the surface after the step", "is": "a minimum", "lengths_Å": {"W112–C119": 2.1}, "stiff_vibrations_per_cm": [1385, 2936, 3029], "bonded_neighbours_Å": {"W112": "O98 1.81, C119 2.10, Cl115 2.27, Cl116 2.33, Cl113 2.34", "C119": "H123 1.10, H124 1.11, C118 1.52, W112 2.10"}, "bader_charges_e": {"W112": 2.3, "C119": -0.33}, "moments_muB": {"cell": 1.0, "W112": 0.78}, "gap_eV": {"r²SCAN+rVV10": 1.13, "HSE06-D3(BJ)": 2.2}, "band_edges_from_the_vacuum_eV": {"r²SCAN+rVV10": {"highest_filled": -5.65, "lowest_empty": -4.52}, "HSE06-D3(BJ)": {"highest_filled": -6.38, "lowest_empty": -4.18}}, "dipole_e_Å": -0.06, "other_bonds_since_the_reactants": "O104–W112 parted"}, {"state": "the leaving gas", "is": "a molecule of AlC₄H₁₀Cl", "lengths_Å": {"Al117–Cl114": 2.11}, "bonded_neighbours_Å": {"Cl114": "Al117 2.11", "Al117": "C133 1.95, C126 1.95, Cl114 2.11"}, "bader_charges_e": {"Cl114": -0.84, "Al117": 2.34}, "homo_lumo_gap_eV": {"r²SCAN+rVV10": 5.24, "HSE06-D3(BJ)": 5.93}}]}, "structures": {"about": "Positions in Å of the reacting groups and the atoms that hold them, with the vacuum along +z. The slab is periodic in its plane, so two bonded atoms may be printed a cell apart. The minima and saddles are r²SCAN+rVV10's.", "the path's start": "O98 1.28 11.11 13.88; O107 -0.76 5.12 14.15; W112 1.13 10.96 15.69; Cl113 -0.87 12.10 15.92; Cl114 -0.18 8.91 14.98; Cl115 2.36 12.87 16.18; Cl116 3.07 9.72 16.02; Al117 0.19 8.29 17.10; C118 1.48 9.73 19.03; C119 0.66 10.32 17.87; H120 2.51 9.55 18.74; H121 1.46 10.43 19.87; H122 1.07 8.79 19.40; H123 -0.37 10.50 18.18; H124 1.06 11.35 17.76; C125 -2.25 6.80 17.23; C126 -1.60 8.05 17.86; H127 -1.69 5.89 17.45; H128 -3.27 6.65 17.58; H129 -2.30 6.89 16.14; H130 -2.22 8.93 17.65; H131 -1.57 7.94 18.95; C132 2.08 6.25 15.99; C133 1.62 6.95 17.28; H134 1.25 5.76 15.48; H135 2.52 6.96 15.29; H136 2.84 5.49 16.20; H137 2.48 7.38 17.79; H138 1.22 6.20 17.98", "the saddle": "O98 1.26 11.07 13.89; O107 -0.67 5.16 14.19; W112 1.11 10.94 15.72; Cl113 -0.90 12.10 15.88; Cl114 -0.25 8.86 14.89; Cl115 2.33 12.82 16.28; Cl116 3.05 9.68 15.98; Al117 0.21 7.77 16.74; C118 1.32 9.38 18.79; C119 0.56 10.16 17.71; H120 2.38 9.30 18.57; H121 1.20 9.89 19.75; H122 0.93 8.37 18.96; H123 -0.51 10.15 17.90; H124 0.84 11.23 17.86; C125 -2.39 6.55 16.86; C126 -1.47 7.46 17.69; H127 -1.94 5.57 16.68; H128 -3.35 6.38 17.36; H129 -2.60 6.99 15.89; H130 -1.99 8.40 17.90; H131 -1.28 7.00 18.67; C132 2.51 6.14 15.59; C133 1.77 6.60 16.85; H134 1.87 5.57 14.93; H135 2.90 6.99 15.02; H136 3.37 5.51 15.85; H137 2.49 7.07 17.54; H138 1.40 5.73 17.40", "the path's end": "O98 1.29 10.97 13.92; O107 -0.44 5.51 14.33; W112 1.19 10.99 15.78; Cl113 -0.83 12.17 15.77; Cl114 -0.15 8.62 15.07; Cl115 2.36 12.86 16.36; Cl116 3.11 9.71 16.07; Al117 0.12 6.53 15.90; C118 1.08 9.08 18.43; C119 0.46 10.19 17.61; H120 2.15 9.24 18.60; H121 0.58 8.99 19.39; H122 0.98 8.11 17.92; H123 -0.62 10.09 17.57; H124 0.65 11.17 18.09; C125 -2.75 6.77 16.62; C126 -1.42 6.15 17.05; H127 -3.02 6.46 15.60; H128 -3.59 6.48 17.26; H129 -2.70 7.87 16.63; H130 -1.19 6.47 18.08; H131 -1.52 5.06 17.12; C132 3.01 5.94 15.24; C133 1.92 5.90 16.32; H134 2.72 5.37 14.36; H135 3.21 6.96 14.92; H136 3.95 5.53 15.60; H137 2.28 6.43 17.21; H138 1.77 4.86 16.65"}, "notes_on_the_results": {"doubts": ["Another proposed path, which might be lower, came to nothing in DFT. The path has a hump, at which no saddle was found."]}, "run_times": ["search for the lowest product with the learned potential PET-MAD and D3(BJ), 2 runs (118 to 138 atoms): 399 to 865 s each on 16 vCPUs (AMD EPYC).", "first guesses at the step's saddles with the learned potential PET-MAD and D3(BJ), 2 runs (118 to 138 atoms): 495 to 503 s each on 16 vCPUs (AMD EPYC).", "relaxations with a learned potential, and not DFT, 3 runs (116 to 138 atoms): 25 to 52 s each on one shared H100.", "checks of the proposed structures with the learned potential PET-MAD and D3(BJ), 3 runs (118 to 138 atoms): 37 to 1,031 s each on 8 vCPUs (AMD EPYC, Intel Xeon).", "r²SCAN+rVV10 relaxation in our DFT code, with the learned potential PET-MAD choosing the steps, 15 runs (112 to 138 atoms): 32 to 793 s each on 16 vCPUs (AMD EPYC, Intel Xeon).", "r²SCAN+rVV10 single point in our DFT code, with a search for lower electronic states, 18 runs (112 to 138 atoms): 43 to 455 s each on 16 vCPUs (AMD EPYC, Intel Xeon).", "r²SCAN+rVV10 relaxation of a molecule in our DFT code, with the learned potential PET-MAD choosing the steps, 3 runs (6 to 22 atoms): 45 to 123 s each on 8 vCPUs (AMD EPYC).", "r²SCAN+rVV10 single point of a molecule in our DFT code, with a search for lower electronic states, 3 runs (6 to 22 atoms): 37 to 49 s each on 8 vCPUs (AMD EPYC).", "search for the step's paths with the learned potential PET-MAD and D3(BJ) (138 atoms): 8,807 s on 16 vCPUs (AMD EPYC).", "searches for saddles and their ends with a learned potential, and not DFT, 3 runs (138 atoms): 33 to 228 s each on one shared H100.", "turning groups about their bonds, with no energies: 4 s on 4 vCPUs (AMD EPYC).", "r²SCAN+rVV10 search for saddles and their ends in our DFT code, with the learned potential PET-MAD choosing the steps (138 atoms): 14,966 s on 16 vCPUs (Intel Xeon).", "rev-vdW-DF2 single point in our DFT code, with a search for lower electronic states, 2 runs (116 to 122 atoms): 67 to 251 s each on 16 vCPUs (AMD EPYC, Intel Xeon).", "RPBE single point in our DFT code, with a search for lower electronic states, 2 runs (116 to 122 atoms): 57 to 76 s each on 16 vCPUs (AMD EPYC).", "HSE06-D3(BJ) single point in our DFT code, with a search for lower electronic states, 2 runs (116 to 122 atoms): 17 to 30 s each on one H100.", "rev-vdW-DF2 single point of a molecule in our DFT code, with a search for lower electronic states, 2 runs (16 to 22 atoms): 24 to 221 s each on 8 vCPUs (AMD EPYC, Intel Xeon).", "RPBE single point of a molecule in our DFT code, with a search for lower electronic states, 2 runs (16 to 22 atoms): 15 to 16 s each on 8 vCPUs (AMD EPYC, Intel Xeon).", "HSE06-D3(BJ) single point of a molecule in our DFT code, with a search for lower electronic states (22 atoms): 9 s on one H200.", "HSE06-D3(BJ) single point of a molecule in our DFT code, with a search for lower electronic states (16 atoms): 44 s on 8 vCPUs (Intel Xeon).", "rev-vdW-DF2 single points on 5 structures in our DFT code, with a search for lower electronic states (138 atoms): 564 s on 16 vCPUs (Intel Xeon).", "RPBE single points on 5 structures in our DFT code, with a search for lower electronic states (138 atoms): 300 s on 16 vCPUs (AMD EPYC).", "HSE06-D3(BJ) single points on 5 structures in our DFT code, with a search for lower electronic states (138 atoms): 91 s on one H100.", "r²SCAN+rVV10 force constants by finite differences in our DFT code, 6 runs (116 to 138 atoms): 1,112 to 4,289 s each on 16 vCPUs (AMD EPYC, Intel Xeon, Intel Xeon Platinum 8259CL).", "r²SCAN+rVV10 force constants by finite differences in our DFT code, 2 runs (16 to 22 atoms): 425 to 582 s each on 8 vCPUs (Intel Xeon).", "single points of a molecule or a capped cluster in HSE06-D3(BJ), ωB97M-V, r²SCAN+rVV10, in a triple-zeta basis, in our DFT code, 4 runs (16 to 25 atoms): 12 to 155 s each on 8 vCPUs (AMD EPYC, AMD EPYC 9755).", "single points of a molecule or a capped cluster in HSE06-D3(BJ), ωB97M-V, r²SCAN+rVV10, in a triple-zeta basis, in our DFT code, 4 runs (41 atoms): 174 to 792 s each on 16 vCPUs (AMD EPYC, Intel Xeon)."]}